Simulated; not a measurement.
{"material": "amorphous Ge₃₉Ba₃₇Si₂₄ oxide", "nominal_atomic_percent": {"Ba": 14.07, "Ge": 14.83, "O": 61.98, "Si": 9.13}, "how_its_cells_were_made": "The learned potential PET-MAD-S 1.6 cooled 6 melts of about 100 atoms (starting temperature 3700 to 4300 K) at 81 to 95 K/ps, with its pressure corrected to DFT's, to 45% of their starting temperature, and then to 300 K in a few ps. VASP, in r²SCAN+rVV10 without spin, then relaxed each glass's atoms and volume at 0 K. Springs kept the hot anions from pairing. So fast a quench leaves more disorder than a real glass has, and the composition may really crystallise or unmix.", "cell": "Number 6 of 6. One cell's values scatter about the glass's.", "atoms_in_the_cell": {"Ba": 14, "Ge": 15, "O": 62, "Si": 9}, "structure": {"method": "A learned potential's quench, last relaxed in r²SCAN+rVV10 by our DFT code.", "cubic_cell_side_angstrom": 11.809, "positions_angstrom": {"Ba": [[9.0, 2.38, 4.15], [0.63, 6.23, 2.77], [8.23, 3.78, 0.37], [0.84, 0.21, 6.88], [7.51, 8.94, 10.89], [2.24, 0.79, 11.05], [10.78, 6.7, 10.56], [10.47, 11.39, 1.17], [4.23, 9.78, 5.36], [0.05, 3.79, 6.08], [5.52, 0.81, 2.3], [3.07, 6.21, 11.46], [5.42, 5.18, 3.45], [5.4, 2.05, 8.26]], "Ge": [[1.93, 4.11, 9.05], [11.38, 3.28, 0.88], [10.21, 8.84, 7.71], [9.07, 8.27, 2.22], [1.76, 8.45, 7.86], [5.01, 3.18, 11.71], [2.7, 5.96, 6.18], [6.67, 5.41, 9.87], [9.24, 11.79, 6.76], [11.03, 2.5, 9.56], [4.22, 8.5, 9.47], [8.41, 6.75, 6.38], [2.56, 1.33, 3.95], [8.06, 10.68, 3.93], [9.27, 0.49, 9.73]], "O": [[2.21, 7.66, 6.38], [1.61, 0.27, 2.79], [8.85, 11.19, 10.94], [10.13, 3.65, 8.46], [0.76, 2.8, 8.59], [1.13, 5.19, 10.13], [10.26, 1.15, 6.03], [1.95, 5.05, 7.47], [0.06, 8.36, 8.17], [6.5, 9.89, 3.69], [5.71, 5.79, 8.46], [10.39, 10.48, 7.13], [4.14, 10.22, 9.68], [3.29, 2.62, 2.92], [8.04, 3.18, 6.69], [5.52, 4.79, 11.08], [3.31, 10.01, 2.82], [5.48, 1.82, 10.81], [9.8, 6.82, 2.84], [1.07, 3.54, 1.82], [10.96, 0.73, 9.1], [2.86, 8.97, 0.49], [10.3, 2.22, 1.72], [10.68, 4.84, 0.63], [4.01, 0.53, 4.43], [8.12, 0.25, 2.9], [9.32, 9.56, 3.43], [4.71, 8.19, 7.78], [7.49, 3.94, 9.2], [1.59, 10.32, 4.81], [10.41, 4.74, 4.2], [3.25, 3.19, 0.32], [9.25, 8.48, 9.05], [5.17, 7.65, 10.57], [0.11, 2.52, 11.16], [7.35, 7.87, 2.11], [4.9, 11.29, 7.35], [3.14, 5.17, 2.04], [2.54, 7.87, 9.33], [8.04, 11.14, 5.62], [2.91, 0.59, 8.66], [2.49, 10.05, 7.63], [5.81, 3.24, 1.47], [6.82, 7.43, 6.64], [8.1, 4.6, 2.82], [8.32, 0.33, 8.22], [4.5, 6.06, 6.19], [3.5, 3.55, 9.34], [9.37, 2.13, 10.42], [1.49, 1.98, 5.12], [5.07, 7.67, 3.5], [9.62, 8.76, 0.7], [0.73, 7.6, 0.45], [8.13, 6.12, 4.8], [0.68, 10.37, 11.59], [0.85, 9.54, 2.25], [2.03, 5.34, 4.76], [3.96, 11.45, 0.72], [5.38, 9.35, 1.38], [7.89, 6.26, 10.7], [9.7, 7.91, 6.28], [8.82, 5.61, 7.61]], "Si": [[1.19, 9.12, 0.63], [5.46, 6.84, 7.28], [3.87, 9.98, 1.28], [8.58, 3.99, 7.94], [9.13, 5.52, 3.63], [2.69, 3.65, 1.81], [3.69, 11.06, 8.32], [6.03, 8.62, 2.71], [1.77, 10.49, 3.25]]}}, "density": {"method": "The volume that VASP's r²SCAN+rVV10 gave after the learned potential's quench.", "known_error": "It was 4% from the measured density (root mean square) in 45 oxide glasses and dense films.", "g_per_cm3": 4.29}, "thermal_conductivity": {"method": "Calculated by the harmonic theory of Allen and Feldman, in r²SCAN+rVV10 without spin, by our plane-wave PAW DFT code. That relaxed the cell's atoms again at its volume, to 0.003 eV/Å, and found its force constants by perturbation theory, at 500 eV and Γ. They were interpolated to 4×4×4 wavevectors, with the long-ranged forces of the Born charges. A mode's diffusivity sums its couplings to the others by the heat flux, and we gave that sum's delta function a Gaussian's standard deviation of 1 meV, which is four spacings of the lower half of the modes. The modes have Bose–Einstein statistics, and the structure is frozen at every temperature. Anharmonicity, the long free paths of sound waves, any electrons' heat and a film's interfaces are left out.", "known_error": "It usually reads low, and it failed its check on films. For about 55 bulk oxide glasses at room temperature, it gave a median 0.8 of the measured value, and 0.65 to 1.1 for eight in ten. About a quarter of those were measured as diffusivities, which we multiplied by our own heat capacities. For 19 oxide and nitride films the median was 0.8 too, but that range was 0.5 to 1.6, and it predicted the changes between one laboratory's films no better than assuming none. In–Zn and In–Ga–Zn oxides read 0.45 to 0.75, and no oxide of Hf or Zr could be checked. Other temperatures are nearly unchecked, and the cold values can be much lower still, as Si₃N₄'s was at 100 K.", "at_300_k_w_per_m_k": 0.435, "along_x_y_and_z_at_300_k_w_per_m_k": [0.464, 0.445, 0.394], "by_temperature_w_per_m_k": {"100 K": 0.295, "150 K": 0.357, "200 K": 0.393, "250 K": 0.417, "300 K": 0.435, "400 K": 0.457, "500 K": 0.47, "600 K": 0.478}}, "dielectric_response": {"method": "Perturbation theory in r²SCAN+rVV10 by our DFT code, on a shifted 2×2×2 mesh, with the ions' part from the harmonic modes at Γ. One soft mode can dominate that part in a cell.", "known_error": "These weren't themselves checked against measurements. In 356 oxide cells both constants were a median 2% above those of a method in VASP, whose static constant erred by about 25% against measured oxides. That one was 1.6 to 1.8 times too high for five of nine films with much La or Zr, and only 0.4 to 0.6 of the four highest measured constants, those of Nb₂O₅, SrTa₂O₆, LaLuO₃ and a bismuth borate.", "electronic_dielectric_constant": 2.85, "static_dielectric_constant": 9.52, "mean_born_charges_e": {"Ba": 2.65, "Ge": 3.17, "O": -1.81, "Si": 3.06}}, "run_times": ["r²SCAN+rVV10 relaxation, perturbation theory with a field and Allen–Feldman sums in our DFT code (100 atoms): 603 s on 16 vCPUs (AMD EPYC)."]}